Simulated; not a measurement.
{"formula": "LaZn5", "space_group": "P6/mmm", "property": "phonon spectrum", "method": {"name": "harmonic phonons by finite displacements in r²SCAN", "program": "The DFT code for the forces and phonopy 4.13 for the interpolation, with our own scripts for the force constants and sums", "known_error": "In our tests on crystals that r²SCAN makes metals without moments, the entropy at 298 K was typically 2% from the measured one and at worst 13% too low (13 crystals), the highest optical frequency at Γ, without any longitudinal shift, typically 4% and at worst 14% (14), and the zone's boundary wasn't tested."}, "notes": ["The force constants are from frozen waves at 6 distinct wavevectors, on a superlattice that is at least 10 Å across.", "The electrons are smeared by 0.15 eV, which weakens any anomaly that comes from the Fermi surface.", "The sums over the modes are given whether or not the crystal survives to each temperature, and leave out anharmonicity, thermal expansion and the electrons' part.", "The k-points can move a metal's low modes far: in our tests a denser mesh raised one by half in one metal, and made a large imaginary one real in another.", "An instability that the Fermi surface causes between the calculated wavevectors could be missed, as could a weak one to a uniform strain.", "The Debye temperature is that of a Debye spectrum with the same mean frequency, and can lie far from the usual one, which rests on the sound waves.", "The dispersion's lines are in the reciprocal axes of the conventional cell, and run from Γ up to the wave that doubles the primitive cell. A point with * is interpolated, which is least sure for the lowest branches, and can make a real mode imaginary."], "caution": "The crystal's structure or ground state is in some doubt; see the notes after the results.", "values": {"has_imaginary_modes": false, "highest_frequency_cm-1": 230, "optical_frequencies_at_gamma_cm-1": [91, 97, 97, 99, 136, 136, 140, 140, 142, 142, 152, 168, 168, 196, 217], "frequencies_at_zone_boundary_cm-1": {"M": [45, 76, 82, 84, 93, 93, 98, 101, 105, 128, 136, 144, 145, 156, 170, 179, 189, 203], "L": [55, 78, 82, 93, 101, 106, 106, 109, 117, 118, 125, 127, 132, 178, 183, 190, 195, 211], "A": [86, 86, 90, 90, 91, 94, 99, 99, 122, 138, 138, 154, 154, 154, 158, 182, 182, 230]}, "dispersion_cm-1": {"(ζ, 0, 0)": {"ζ = 0": [0, 0, 0, 91, 97, 97, 99, 136, 136, 140, 140, 142, 142, 152, 168, 168, 196, 217], "ζ = 1/8*": [16, 24, 35, 90, 95, 98, 98, 128, 128, 132, 143, 145, 145, 161, 167, 168, 194, 216], "ζ = 1/4*": [31, 46, 67, 88, 92, 95, 100, 117, 118, 119, 143, 147, 150, 161, 168, 173, 188, 212], "ζ = 3/8*": [41, 64, 84, 90, 90, 91, 102, 105, 106, 117, 144, 146, 149, 155, 169, 182, 184, 207], "ζ = 1/2": [45, 76, 82, 84, 93, 93, 98, 101, 105, 128, 136, 144, 145, 156, 170, 179, 189, 203]}, "(ζ, ζ, 0)": {"ζ = 0": [0, 0, 0, 91, 97, 97, 99, 136, 136, 140, 140, 142, 142, 152, 168, 168, 196, 217], "ζ = 1/6*": [36, 52, 74, 88, 90, 93, 100, 114, 115, 115, 144, 146, 153, 160, 167, 177, 185, 211], "ζ = 1/4*": [50, 72, 79, 86, 87, 89, 99, 104, 106, 122, 144, 145, 152, 160, 162, 176, 188, 204], "ζ = 1/3*": [65, 65, 86, 86, 86, 87, 87, 98, 109, 134, 143, 145, 153, 153, 168, 168, 197, 197], "ζ = 1/2": [45, 76, 82, 84, 93, 93, 98, 101, 105, 128, 136, 144, 145, 156, 170, 179, 189, 203]}, "(0, 0, ζ)": {"ζ = 0": [0, 0, 0, 91, 97, 97, 99, 136, 136, 140, 140, 142, 142, 152, 168, 168, 196, 217], "ζ = 1/8*": [28, 28, 43, 91, 98, 98, 100, 122, 122, 139, 139, 146, 157, 157, 167, 167, 205, 213], "ζ = 1/4": [53, 53, 79, 91, 99, 99, 103, 109, 109, 135, 137, 137, 162, 162, 170, 170, 201, 218], "ζ = 3/8*": [73, 73, 91, 93, 97, 97, 101, 101, 126, 126, 137, 137, 157, 157, 179, 179, 182, 227], "ζ = 1/2": [86, 86, 90, 90, 91, 94, 99, 99, 122, 138, 138, 154, 154, 154, 158, 182, 182, 230]}}, "density_of_states": {"bin_width_cm-1": 20, "percent_of_modes": [0, 1, 4, 7, 22, 16, 14, 12, 9, 8, 6, 1]}, "mean_frequency_cm-1": 126, "mean_frequency_by_element_cm-1": {"La": 104, "Zn": 130}, "debye_temperature_of_the_mean_frequency_K": 242, "widest_gap_cm-1": 0, "zero_point_energy_meV_per_atom": 23.4, "vibrational_free_energy_meV_per_atom": {"50 K": 23, "100 K": 17, "200 K": -7, "298 K": -42, "600 K": -195, "1000 K": -458}, "vibrational_entropy_J_per_K_mol_atoms": {"50 K": 4.9, "100 K": 15.1, "200 K": 30.0, "298 K": 39.4, "600 K": 56.5, "1000 K": 69.2}, "isochoric_heat_capacity_J_per_K_mol_atoms": {"50 K": 10.2, "100 K": 18.9, "200 K": 23.1, "298 K": 24.1, "600 K": 24.7, "1000 K": 24.9}, "isochoric_specific_heat_at_298_K_J_per_g_K": 0.311, "mean_on_site_force_constant_N_per_m": {"La": 100, "Zn": 73}, "rms_displacement_along_one_axis_at_298_K_Å": {"La": 0.089, "Zn": 0.102}, "rms_displacement_along_one_axis_at_0_K_Å": {"La": 0.037, "Zn": 0.048}, "rms_displacement_by_axis_at_298_K_Å": {"La": {"c": 0.086, "perpendicular to c": 0.091}, "Zn": {"c": 0.089, "perpendicular to c": 0.107}}}, "structure": {"cell": {"a": 5.423, "c": 4.205}, "sites": [["La", "1a", 0, 0, 0], ["Zn", "2c", "1/3", "2/3", 0], ["Zn", "3g", 0.5, 0, 0.5]], "relaxed_in": "r²SCAN", "starting_structure": "a measured one from the Crystallography Open Database"}, "ground_state": {"method": "r²SCAN", "program": "dft", "energy_above_hull_meV_per_atom": 1, "magnetic_order": "none"}, "notes_on_the_results": {"notes": ["The zone's boundary is listed only where a wave doubles the cell. The softest mode there has 58% of its kinetic energy on La and 42% on Zn, and moves the atoms mostly perpendicular to c. La moves furthest.", "The spectrum has no gap wider than 6 cm⁻¹.", "The remaining notes are on the crystal's structure and ground state.", "Learned potentials relaxed some other structures of this formula and put them higher, and DFT didn't calculate them, so one may still be lower."]}, "run_times": {"this_property": ["r²SCAN single point (6 atoms, 1,200 k-points): 11 s on 4 vCPUs (AMD EPYC).", "r²SCAN single point, 20 runs: from 25 s (6 atoms, 1,200 k-points) to 2.6 min (24 atoms, 300 k-points) on 16 vCPUs (AMD EPYC), summing to 22 min.", "phonopy, phonon spectrum and thermal properties from given force constants (6 atoms): 1 s on 4 vCPUs (AMD EPYC).", "phonopy, phonon density of states from given force constants (6 atoms): 2 s on 4 vCPUs (AMD EPYC).", "phonopy, phonon dispersion from given force constants (6 atoms): 2 s on 4 vCPUs (AMD EPYC).", "Together these used 5.9 vCPU-hours."]}}